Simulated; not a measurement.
{"formula": "ZrO2", "space_group": "P2_1/c", "property": "a dopant's or impurity's charge states, levels and formation energy", "of": {"defect": "interstitial Mo"}, "series": ["Guests between the atoms in ZrO2 (P2_1/c)", "Mo between the atoms in different crystals"], "results": {"r²SCAN": {"method": {"name": "r²SCAN supercell at one k-point, searched from several starting structures in PBEsol, with more supplied afterwards, corrected for its size, and set against HSE06's band edges, with the energies of the states that are stable or nearly so from a larger supercell of 144 atoms", "program": "VASP 6.6.1 for the supercells and the alignment of the band edges, and our DFT code for the host's permittivities, gap in HSE06 and competing phases, with our own scripts for the search, the relaxations and the size correction", "known_error": "As it's run here, against 10 measured levels of interstitials (all in Si or Ge), this method was 0.08 eV off on average, or 7% of the gap (18% at worst), where guessing mid-gap is 27% off. Any that it didn't find in the gap (2) count as at its edge. That passed our mark. As it's run here, against 33 measured levels of 4d and 5d metals on a site (21 in Si or Ge), this method was 0.18 eV off on average, or 14% of the gap (35% at worst), and mostly too high, where guessing mid-gap is 26% off. Any that it didn't find in the gap (5) count as at its edge. That passed our mark. The tests of the method as it's run here weren't blind: the calculation, and our rules for which values count, were refined after results on those cases had been seen, though nothing was fitted to them. Formation energies were checked only for 8 interstitial 3d metals in Si, and were 0.43 eV (16%) from measured ones on average, and mostly too low.", "formation_energies": "They are VASP's, all lowered by 0.16 eV, which is our DFT code's difference from it on single points at a charge of +3, each with its own elements. That is because VASP's PAW files here are lighter."}, "values": {"host_band_gap_in_HSE06_eV": 5.21, "stable_charges": [6, 5, 4, 3, 2, 1, 0, -1, -2], "transition_levels": [{"charges": "+6/+5", "above_valence_band_eV": 0.93, "below_conduction_band_eV": 4.28}, {"charges": "+5/+4", "above_valence_band_eV": 1.65, "below_conduction_band_eV": 3.56}, {"charges": "+4/+3", "above_valence_band_eV": 2.01, "below_conduction_band_eV": 3.19}, {"charges": "+3/+2", "above_valence_band_eV": 2.76, "below_conduction_band_eV": 2.45}, {"charges": "+2/+1", "above_valence_band_eV": 3.38, "below_conduction_band_eV": 1.83}, {"charges": "+1/0", "above_valence_band_eV": 4.1, "below_conduction_band_eV": 1.1}, {"charges": "0/-1", "above_valence_band_eV": 4.7, "below_conduction_band_eV": 0.51}, {"charges": "-1/-2", "above_valence_band_eV": 4.93, "below_conduction_band_eV": 0.28}], "formation_energy_with_fermi_level_at_valence_band_top_eV": {"+6": -9.49, "+5": -8.56, "+4": -6.91, "+3": -4.89, "+2": -2.13, "+1": 1.24, "0": 5.34, "-1": 10.04, "-2": 14.97}, "formation_energy_with_fermi_level_in_mid_gap_eV": 2.92, "growth_for_these_energies": {"favours_the_defect": "most", "chemical_potentials_from_elements_at_0_K_eV": {"Mo": 0.0}, "in_equilibrium_with": ["elemental Mo"]}, "unpaired_electrons": {"+6": 0, "+5": 1, "+4": null, "+3": 1, "+2": null, "+1": 1, "0": 0, "-1": 1, "-2": 0}, "capture_of_a_carrier": {"charge_before": 2, "captures": "hole", "zero_phonon_line_eV": 2.76, "relaxation_energy_eV": 0.9, "mean_phonon_energy_meV": 70, "huang_rhys_factor": null, "classical_barrier_to_nonradiative_capture_eV": 0.95, "emission_peak_if_radiative_eV": 1.86, "emission_width_at_300_K_eV": 0.63}}, "bader_charges": {"method": "Bader's partition of r²SCAN's density in our DFT code, on VASP's structures and spins, in units of e. They are usually much smaller than formal charges.", "by_the_cell's_charge": {"+6": {"guest": 2.91, "nearest_neighbours": [{"element": "O", "count": 5, "mean_charge": -1.16, "in_the_perfect_crystal": -1.34}]}, "+5": {"guest": 2.44, "nearest_neighbours": [{"element": "O", "count": 6, "mean_charge": -1.22, "in_the_perfect_crystal": -1.33}]}, "+4": {"guest": 2.17, "nearest_neighbours": [{"element": "O", "count": 6, "mean_charge": -1.26, "in_the_perfect_crystal": -1.33}]}, "+3": {"guest": 1.87, "nearest_neighbours": [{"element": "O", "count": 7, "mean_charge": -1.29, "in_the_perfect_crystal": -1.34}]}, "+2": {"guest": 1.49, "nearest_neighbours": [{"element": "O", "count": 6, "mean_charge": -1.33, "in_the_perfect_crystal": -1.33}]}, "+1": {"guest": 1.2, "nearest_neighbours": [{"element": "O", "count": 6, "mean_charge": -1.33, "in_the_perfect_crystal": -1.34}]}, "0": {"guest": 0.9, "nearest_neighbours": [{"element": "Zr", "count": 1, "mean_charge": 2.47, "in_the_perfect_crystal": 2.69}, {"element": "O", "count": 6, "mean_charge": -1.34, "in_the_perfect_crystal": -1.34}]}, "−1": {"guest": 0.71, "nearest_neighbours": [{"element": "Zr", "count": 2, "mean_charge": 2.36, "in_the_perfect_crystal": 2.69}, {"element": "O", "count": 5, "mean_charge": -1.34, "in_the_perfect_crystal": -1.33}]}, "−2": {"guest": 0.51, "nearest_neighbours": [{"element": "Zr", "count": 2, "mean_charge": 2.34, "in_the_perfect_crystal": 2.69}, {"element": "O", "count": 5, "mean_charge": -1.34, "in_the_perfect_crystal": -1.33}]}}}, "second_code": {"method": "Our DFT code repeated the stable states in r²SCAN as single points on VASP's structures and spins, with its own PAW files and its own energies of the elements. It then searched each for a lower electronic state, with the spin free and the atoms held. The structures, the band edges, any change in a larger supercell and any hydrogen-like estimate are taken from the first calculation, so those aren't checked.", "levels_above_valence_band": {"(+6/+5)": {"VASP_eV": 0.93, "dft_eV": 0.89, "difference_as_percent_of_the_gap": -0.8}, "(+5/+4)": {"VASP_eV": 1.65, "dft_eV": 1.73, "difference_as_percent_of_the_gap": 1.5}, "(+4/+3)": {"VASP_eV": 2.01, "dft_eV": 2.0, "difference_as_percent_of_the_gap": -0.3}, "(+3/+2)": {"VASP_eV": 2.76, "dft_eV": 2.79, "difference_as_percent_of_the_gap": 0.5}, "(+2/+1)": {"VASP_eV": 3.38, "dft_eV": 3.38, "difference_as_percent_of_the_gap": 0.1}, "(+1/0)": {"VASP_eV": 4.1, "dft_eV": 4.12, "difference_as_percent_of_the_gap": 0.3}, "(0/−1)": {"VASP_eV": 4.7, "dft_eV": 4.72, "difference_as_percent_of_the_gap": 0.4}, "(−1/−2)": {"VASP_eV": 4.93, "dft_eV": 4.94, "difference_as_percent_of_the_gap": 0.1}}, "formation_energy_from_the_elements_in_mid_gap": {"VASP_eV": 3.08, "dft_eV": 2.92, "difference_as_percent": -5.3}, "search_by_charge": {"+6": "It found no state more than 0.05 eV lower.", "+5": "It found no state more than 0.05 eV lower.", "+4": "It found no state more than 0.05 eV lower.", "+3": "It found no state more than 0.05 eV lower.", "+2": "It found no state more than 0.05 eV lower.", "+1": "It found no state more than 0.05 eV lower.", "0": "It found no state more than 0.05 eV lower.", "−1": "It found no state more than 0.05 eV lower.", "−2": "It found no state more than 0.05 eV lower."}}, "g0w0": {"method": "Our DFT code ran G₀W₀ from r²SCAN, without spin–orbit coupling, on the host's own cell, with a k-mesh of 3×3×3, and on the defect's closed shells, with the supercell's 72 sites and one k-point. A closed shell's quasiparticle gives the level with the atoms held, and our own code corrects that for the cell's size, taking its charge as a point. VASP's energy of the relaxation that follows is added where an electron leaves, and subtracted where one arrives. A level that takes several electrons at once is the mean of its steps. These levels weren't converged in the cell's size or checked against measurements, and a d or f level can depend strongly on the functional from which G₀W₀ starts.", "host's_gap_eV": 5.5, "levels": {"(+6/+5)": {"r²SCAN's_level_as_percent_of_HSE06's_gap": 18, "G₀W₀'s_level_above_its_valence_band_eV": 0.76, "as_percent_of_its_gap": 14, "steps": [{"from_charge": 6, "to_charge": 5, "G₀W₀'s_level_with_the_atoms_held_eV": 2.59, "r²SCAN's_relaxation_energy_eV": 1.51, "change_in_a_larger_supercell_eV": -0.32, "doubt": "The guest has a host atom's site at a charge of +6 but not at +5, so this relaxation energy includes that rearrangement."}]}, "(+5/+4)": {"r²SCAN's_level_as_percent_of_HSE06's_gap": 32, "G₀W₀'s_level_above_its_valence_band_eV": 1.58, "as_percent_of_its_gap": 29, "steps": [{"from_charge": 4, "to_charge": 5, "G₀W₀'s_level_with_the_atoms_held_eV": 0.53, "r²SCAN's_relaxation_energy_eV": 0.9, "change_in_a_larger_supercell_eV": 0.15}]}, "(+4/+3)": {"r²SCAN's_level_as_percent_of_HSE06's_gap": 39, "G₀W₀'s_level_above_its_valence_band_eV": 1.94, "as_percent_of_its_gap": 35, "steps": [{"from_charge": 4, "to_charge": 3, "G₀W₀'s_level_with_the_atoms_held_eV": 3.08, "r²SCAN's_relaxation_energy_eV": 1.01, "change_in_a_larger_supercell_eV": -0.13}]}, "(+1/0)": {"r²SCAN's_level_as_percent_of_HSE06's_gap": 79, "G₀W₀'s_level_above_its_valence_band_eV": 4.1, "as_percent_of_its_gap": 74, "steps": [{"from_charge": 0, "to_charge": 1, "G₀W₀'s_level_with_the_atoms_held_eV": 3.31, "r²SCAN's_relaxation_energy_eV": 0.78, "change_in_a_larger_supercell_eV": 0.01}]}, "(−1/−2)": {"r²SCAN's_level_as_percent_of_HSE06's_gap": 95, "G₀W₀'s_level_above_its_valence_band_eV": 5.01, "as_percent_of_its_gap": 91, "steps": [{"from_charge": -2, "to_charge": -1, "G₀W₀'s_level_with_the_atoms_held_eV": 4.37, "r²SCAN's_relaxation_energy_eV": 0.61, "change_in_a_larger_supercell_eV": 0.04}]}}}}, "HSE06": {"method": {"name": "HSE06 supercell at one k-point, with the atoms relaxed from where r²SCAN left them after a search in PBEsol, and from the structures that were supplied afterwards, and corrected for its size, with r²SCAN's changes of energy in a larger supercell of 144 atoms", "program": "Our DFT code, after the semilocal runs in VASP 6.6.1, with our own scripts for the search, the relaxations and the size correction", "known_error": "As it's run here, against 9 measured levels of interstitials (all in Si or Ge), this method was 0.13 eV off on average, or 12% of the gap (28% at worst), where guessing mid-gap is 26% off. Any that it didn't find in the gap (2) count as at its edge. That missed our pass mark, since it lacked over a fifth of the levels. It gave no value for 1 more. As it's run here, against 33 measured levels of 4d and 5d metals on a site (21 in Si or Ge), this method was 0.12 eV off on average, or 10% of the gap (32% at worst), and mostly too high, where guessing mid-gap is 26% off. Any that it didn't find in the gap (6) count as at its edge. That passed our mark. The tests of the method as it's run here weren't blind: the calculation, and our rules for which values count, were refined after results on those cases had been seen, though nothing was fitted to them."}, "values": {"host_band_gap_eV": 5.29, "stable_charges": [6, 5, 4, 3, 2, 1, 0, -1, -2], "transition_levels": [{"charges": "+6/+5", "above_valence_band_eV": 0.82, "below_conduction_band_eV": 4.47}, {"charges": "+5/+4", "above_valence_band_eV": 1.71, "below_conduction_band_eV": 3.57}, {"charges": "+4/+3", "above_valence_band_eV": 1.87, "below_conduction_band_eV": 3.41}, {"charges": "+3/+2", "above_valence_band_eV": 2.83, "below_conduction_band_eV": 2.46}, {"charges": "+2/+1", "above_valence_band_eV": 3.42, "below_conduction_band_eV": 1.87}, {"charges": "+1/0", "above_valence_band_eV": 4.24, "below_conduction_band_eV": 1.05}, {"charges": "0/-1", "above_valence_band_eV": 5.01, "below_conduction_band_eV": 0.28}, {"charges": "-1/-2", "above_valence_band_eV": 5.08, "below_conduction_band_eV": 0.21}], "capture_of_a_carrier": {"charge_before": 2, "captures": "hole", "zero_phonon_line_eV": 2.83, "relaxation_energy_eV": 1.42, "mean_phonon_energy_meV": null, "huang_rhys_factor": null, "classical_barrier_to_nonradiative_capture_eV": null, "emission_peak_if_radiative_eV": 1.41, "emission_width_at_300_K_eV": null}}}, "DD-RSH-CAM": {"method": {"name": "DD-RSH-CAM supercell at one k-point, with the atoms relaxed from where r²SCAN left them after a search in PBEsol, and from the structures that were supplied afterwards, and corrected for its size, with r²SCAN's changes of energy in a larger supercell of 144 atoms", "program": "Our DFT code, after the semilocal runs in VASP 6.6.1, with our own scripts for the search, the relaxations and the size correction", "known_error": "As it's run here, against 9 measured levels of interstitials (all in Si or Ge), this method was 0.23 eV off on average, or 20% of the gap (54% at worst), and mostly too high, where guessing mid-gap is 26% off. Any that it didn't find in the gap (2) count as at its edge. That missed our pass mark, since it lacked over a fifth of the levels. It gave no value for 1 more. As it's run here, against 31 measured levels of 4d and 5d metals on a site (21 in Si or Ge), this method was 0.17 eV off on average, or 13% of the gap (32% at worst), and mostly too high, where guessing mid-gap is 25% off. Any that it didn't find in the gap (6) count as at its edge. That passed our mark. It gave no value for 2 more. The tests of the method as it's run here weren't blind: the calculation, and our rules for which values count, were refined after results on those cases had been seen, though nothing was fitted to them."}, "values": {"host_band_gap_eV": 6.33, "stable_charges": [6, 5, 4, 3, 2, 1, 0, -1, -2], "transition_levels": [{"charges": "+6/+5", "above_valence_band_eV": 1.34, "below_conduction_band_eV": 4.99}, {"charges": "+5/+4", "above_valence_band_eV": 2.18, "below_conduction_band_eV": 4.15}, {"charges": "+4/+3", "above_valence_band_eV": 2.58, "below_conduction_band_eV": 3.75}, {"charges": "+3/+2", "above_valence_band_eV": 3.49, "below_conduction_band_eV": 2.83}, {"charges": "+2/+1", "above_valence_band_eV": 4.07, "below_conduction_band_eV": 2.26}, {"charges": "+1/0", "above_valence_band_eV": 5.01, "below_conduction_band_eV": 1.31}, {"charges": "0/-1", "above_valence_band_eV": 5.8, "below_conduction_band_eV": 0.53}, {"charges": "-1/-2", "above_valence_band_eV": 5.89, "below_conduction_band_eV": 0.44}], "capture_of_a_carrier": {"charge_before": 2, "captures": "hole", "zero_phonon_line_eV": 3.49, "relaxation_energy_eV": 1.47, "mean_phonon_energy_meV": null, "huang_rhys_factor": null, "classical_barrier_to_nonradiative_capture_eV": null, "emission_peak_if_radiative_eV": 2.03, "emission_width_at_300_K_eV": null}}}}, "agreement": "The functionals r²SCAN, HSE06 and DD-RSH-CAM agree that this defect can turn positive (a donor level) or negative (an acceptor level), and that it is stable at a charge of +6, +5, +4, +3, +2, +1, 0, −1 and −2. A level counts here however deep it is, and needn't dope the crystal. Of the levels that can be compared, (+4/+3) differs most: r²SCAN, HSE06 and DD-RSH-CAM put it 39%, 35% and 41% of the way up their gaps, and differ by 6% of the gap. These results aren't independent: they share the structures that were supplied, the hybrids otherwise start from r²SCAN's structures and spins, or from each other's, and try no other charge, and r²SCAN takes HSE06's band edges. At a charge of +4 their spins differ, with a net moment of 0 μB in r²SCAN, 2 μB in HSE06 and 2 μB in DD-RSH-CAM. At a charge of +2 their spins differ, with a net moment of 2 μB in r²SCAN, 0 μB in HSE06 and 0 μB in DD-RSH-CAM.", "formation_energy_from_the_elements_in_mid_gap": {"about": "The guest comes from its element at 0 K, and any atom that it replaces returns to its own, so no compound limits their chemical potentials. The Fermi level is in the middle of HSE06's gap, and each method has its own lowest charge there. The elements have r²SCAN's structures and magnetic orders in each method, but for weak moments and moves worth under 0.05 eV, and any change that r²SCAN found in a larger supercell is added in each. Unless it's noted otherwise, the r²SCAN and rev-vdW-DF2 values are VASP's, shifted by our DFT code's difference from it on single points in r²SCAN. The HSE06 value comes from the same code and supercells as its levels, with no dispersion forces. The rev-vdW-DF2 value comes from single points in VASP on r²SCAN's structures and spins, at each charge within 0.5 eV of the lowest in r²SCAN. HSE06's and rev-vdW-DF2's formation energies haven't been checked against measurements. HSE06's value rests on elemental Mo, and a hybrid is poorly suited to a metal with partly filled d bands.", "r²SCAN": {"program": "VASP, shifted towards our DFT code", "charge": 3, "energy_eV": 2.92}, "HSE06": {"program": "our DFT code", "charge": 3, "energy_eV": 2.69, "by_charge_with_fermi_level_at_valence_band_top_eV": {"+6": -9.64, "+5": -8.82, "+4": -7.11, "+3": -5.24, "+2": -2.41, "+1": 1.01, "0": 5.25, "−1": 10.26, "−2": 15.34}}, "rev-vdW-DF2": {"program": "VASP, shifted towards our DFT code", "charge": 3, "energy_eV": 3.14}, "agreement": {"on_the_sign": "they agree", "spread_eV": 0.45, "spread_as_percent_of_the_mean_size": 15}}, "explaining_quantities": {"about": "These are for the first supercell, and the charges that came out stable, except those whose energy is only an estimate. Each functional relaxes from the last one's structure, and stops once it's predicted to gain under 8 meV more (16 in r²SCAN, after its first step), so distances may be a few hundredths of an Å off its own minimum, or still the last one's. One k-point can split bonds that should be equal, by as much as 6% for a soft centre in a narrow gap, and so a splitting of that size doesn't show a real distortion. A guest's move off its site may be false too. Orbitals are Kohn–Sham ones at the supercell's one k-point, which misses the band edges, and count from that functional's own valence-band top with no correction for the cell's charge, so they aren't transition levels. The nearest atoms needn't all be bonded.", "host_band_edges_on_r²SCAN's_structure_with_the_mean_potentials_aligned": {"r²SCAN": {"valence_band_top_eV": 0.0, "conduction_band_bottom_eV": 4.15}, "HSE06": {"valence_band_top_eV": -0.7, "conduction_band_bottom_eV": 4.51}}, "host_static_permittivity_in_r²SCAN_principal_values": [16.5, 21.0, 22.8], "r²SCAN": {"moments_and_shares": "within VASP's atomic spheres", "by_charge": {"+6": {"nearest_atoms_Å": {"O": [1.79, 1.8, 1.89, 1.92, 2.03]}, "largest_move_of_a_host_atom_Å": 2.99, "the_cell's_moment_μB": 0, "highest_filled_orbital": {"eV": -0.07, "percent_on_the_guest": 0}, "lowest_empty_orbital": {"eV": 2.36, "percent_on_the_guest": 71}}, "+5": {"nearest_atoms_Å": {"O": [1.89, 1.92, 1.96, 1.98, 2.03, 2.19, 2.35]}, "largest_move_of_a_host_atom_Å": 0.57, "the_cell's_moment_μB": 1, "moment_on_the_guest_μB": 0.68, "highest_filled_orbital": {"eV": 0.75, "percent_on_the_guest": 55}, "lowest_empty_orbital": {"eV": 2.03, "percent_on_the_guest": 59}}, "+4": {"is_settled": false, "nearest_atoms_Å": {"O": [1.85, 1.86, 2.03, 2.03, 2.19, 2.24]}, "largest_move_of_a_host_atom_Å": 0.47, "the_cell's_moment_μB": 0, "highest_filled_orbital": {"eV": 1.17, "percent_on_the_guest": 62}, "lowest_empty_orbital": {"eV": 2.51, "percent_on_the_guest": 70}}, "+3": {"nearest_atoms_Å": {"O": [2.04, 2.05, 2.06, 2.08, 2.14, 2.18, 2.32], "Zr": [2.5]}, "largest_move_of_a_host_atom_Å": 0.53, "the_cell's_moment_μB": 1, "moment_on_the_guest_μB": 0.7, "highest_filled_orbital": {"eV": 1.62, "percent_on_the_guest": 59}, "lowest_empty_orbital": {"eV": 2.92, "percent_on_the_guest": 59}}, "+2": {"is_settled": false, "nearest_atoms_Å": {"O": [2.06, 2.06, 2.09, 2.09, 2.35, 2.37]}, "largest_move_of_a_host_atom_Å": 0.31, "the_cell's_moment_μB": 2, "moment_on_the_guest_μB": 1.6, "highest_filled_orbital": {"eV": 2.22, "percent_on_the_guest": 75}, "lowest_empty_orbital": {"eV": 3.43, "percent_on_the_guest": 55}}, "+1": {"nearest_atoms_Å": {"O": [2.1, 2.11, 2.15, 2.2, 2.21, 2.22], "Zr": [2.58]}, "largest_move_of_a_host_atom_Å": 0.41, "the_cell's_moment_μB": 1, "moment_on_the_guest_μB": 0.81, "highest_filled_orbital": {"eV": 2.2, "percent_on_the_guest": 74}, "lowest_empty_orbital": {"eV": 3.84, "percent_on_the_guest": 57}}, "0": {"nearest_atoms_Å": {"O": [2.11, 2.15, 2.17, 2.22, 2.24, 2.25], "Zr": [2.57]}, "largest_move_of_a_host_atom_Å": 0.45, "the_cell's_moment_μB": 0, "highest_filled_orbital": {"eV": 2.98, "percent_on_the_guest": 63}, "lowest_empty_orbital": {"eV": 4.36, "percent_on_the_guest": 0}}, "-1": {"nearest_atoms_Å": {"O": [2.12, 2.12, 2.16, 2.18, 2.28], "Zr": [2.56, 2.57]}, "largest_move_of_a_host_atom_Å": 0.33, "the_cell's_moment_μB": 1, "moment_on_the_guest_μB": 0.91, "highest_filled_orbital": {"eV": 3.42, "percent_on_the_guest": 41}, "lowest_empty_orbital": {"eV": 4.23, "percent_on_the_guest": 14}}, "-2": {"nearest_atoms_Å": {"O": [2.15, 2.16, 2.17, 2.22, 2.24], "Zr": [2.54, 2.61]}, "largest_move_of_a_host_atom_Å": 0.37, "the_cell's_moment_μB": 0, "highest_filled_orbital": {"eV": 3.53, "percent_on_the_guest": 50}, "lowest_empty_orbital": {"eV": 4.29, "percent_on_the_guest": 5}}}}, "HSE06": {"moments_and_shares": "Hirshfeld's and Voronoi's, in our DFT code", "by_charge": {"+6": {"nearest_atoms_Å": {"O": [1.77, 1.78, 1.87, 1.9, 2.01]}, "largest_move_of_a_host_atom_Å": 2.98, "the_cell's_moment_μB": 0, "highest_filled_orbital": {"eV": -0.09, "percent_on_the_guest": 0}, "lowest_empty_orbital": {"eV": 3.61, "percent_on_the_guest": 57}}, "+5": {"nearest_atoms_Å": {"O": [1.87, 1.91, 1.94, 1.96, 2.03, 2.17, 2.33]}, "largest_move_of_a_host_atom_Å": 0.59, "the_cell's_moment_μB": 1, "moment_on_the_guest_μB": 0.64, "highest_filled_orbital": {"eV": 0.79, "percent_on_the_guest": 44}, "lowest_empty_orbital": {"eV": 3.17, "percent_on_the_guest": 46}}, "+4": {"nearest_atoms_Å": {"O": [1.96, 1.97, 2.02, 2.03, 2.12, 2.15, 2.27]}, "largest_move_of_a_host_atom_Å": 0.55, "the_cell's_moment_μB": 2, "moment_on_the_guest_μB": 1.3, "highest_filled_orbital": {"eV": 1.48, "percent_on_the_guest": 49}, "lowest_empty_orbital": {"eV": 3.41, "percent_on_the_guest": 44}}, "+3": {"nearest_atoms_Å": {"O": [2.03, 2.04, 2.05, 2.07, 2.14, 2.16, 2.29], "Zr": [2.5]}, "largest_move_of_a_host_atom_Å": 0.54, "the_cell's_moment_μB": 1, "moment_on_the_guest_μB": 0.67, "highest_filled_orbital": {"eV": 1.83, "percent_on_the_guest": 49}, "lowest_empty_orbital": {"eV": 4.15, "percent_on_the_guest": 42}}, "+2": {"nearest_atoms_Å": {"O": [2.05, 2.07, 2.12, 2.14, 2.14, 2.22, 2.25]}, "largest_move_of_a_host_atom_Å": 0.42, "the_cell's_moment_μB": 0, "highest_filled_orbital": {"eV": 1.82, "percent_on_the_guest": 50}, "lowest_empty_orbital": {"eV": 5.01, "percent_on_the_guest": 44}}, "+1": {"nearest_atoms_Å": {"O": [2.09, 2.1, 2.14, 2.19, 2.2, 2.21], "Zr": [2.59]}, "largest_move_of_a_host_atom_Å": 0.38, "the_cell's_moment_μB": 1, "moment_on_the_guest_μB": 0.74, "highest_filled_orbital": {"eV": 2.45, "percent_on_the_guest": 62}, "lowest_empty_orbital": {"eV": 5.11, "percent_on_the_guest": 38}}, "0": {"nearest_atoms_Å": {"O": [2.1, 2.13, 2.16, 2.22, 2.22, 2.23], "Zr": [2.59]}, "largest_move_of_a_host_atom_Å": 0.42, "the_cell's_moment_μB": 0, "highest_filled_orbital": {"eV": 3.38, "percent_on_the_guest": 53}, "lowest_empty_orbital": {"eV": 5.5, "percent_on_the_guest": 0}}, "-1": {"nearest_atoms_Å": {"O": [2.11, 2.12, 2.15, 2.18, 2.31], "Zr": [2.54, 2.56]}, "largest_move_of_a_host_atom_Å": 0.32, "the_cell's_moment_μB": 1, "moment_on_the_guest_μB": 0.92, "highest_filled_orbital": {"eV": 3.97, "percent_on_the_guest": 32}, "lowest_empty_orbital": {"eV": 5.35, "percent_on_the_guest": 7}}, "-2": {"nearest_atoms_Å": {"O": [2.14, 2.15, 2.16, 2.22, 2.23], "Zr": [2.54, 2.61]}, "largest_move_of_a_host_atom_Å": 0.36, "the_cell's_moment_μB": 0, "highest_filled_orbital": {"eV": 4.02, "percent_on_the_guest": 36}, "lowest_empty_orbital": {"eV": 5.42, "percent_on_the_guest": 4}}}}, "DD-RSH-CAM": {"moments_and_shares": "Hirshfeld's and Voronoi's, in our DFT code", "by_charge": {"+6": {"nearest_atoms_Å": {"O": [1.77, 1.77, 1.86, 1.89, 2.0]}, "largest_move_of_a_host_atom_Å": 2.97, "the_cell's_moment_μB": 0, "highest_filled_orbital": {"eV": -0.09, "percent_on_the_guest": 0}, "lowest_empty_orbital": {"eV": 4.61, "percent_on_the_guest": 58}}, "+5": {"nearest_atoms_Å": {"O": [1.86, 1.92, 1.95, 1.95, 2.04, 2.14, 2.3]}, "largest_move_of_a_host_atom_Å": 0.6, "the_cell's_moment_μB": 1, "moment_on_the_guest_μB": 0.68, "highest_filled_orbital": {"eV": 0.67, "percent_on_the_guest": 44}, "lowest_empty_orbital": {"eV": 4.15, "percent_on_the_guest": 45}}, "+4": {"nearest_atoms_Å": {"O": [1.97, 1.97, 2.02, 2.03, 2.13, 2.13, 2.23]}, "largest_move_of_a_host_atom_Å": 0.56, "the_cell's_moment_μB": 2, "moment_on_the_guest_μB": 1.37, "highest_filled_orbital": {"eV": 1.42, "percent_on_the_guest": 50}, "lowest_empty_orbital": {"eV": 4.48, "percent_on_the_guest": 42}}, "+3": {"nearest_atoms_Å": {"O": [2.03, 2.04, 2.05, 2.07, 2.14, 2.15, 2.26], "Zr": [2.48]}, "largest_move_of_a_host_atom_Å": 0.55, "the_cell's_moment_μB": 1, "moment_on_the_guest_μB": 0.71, "highest_filled_orbital": {"eV": 2.01, "percent_on_the_guest": 50}, "lowest_empty_orbital": {"eV": 5.24, "percent_on_the_guest": 40}}, "+2": {"nearest_atoms_Å": {"O": [2.06, 2.07, 2.12, 2.13, 2.14, 2.22, 2.24]}, "largest_move_of_a_host_atom_Å": 0.37, "the_cell's_moment_μB": 0, "highest_filled_orbital": {"eV": 2.02, "percent_on_the_guest": 52}, "lowest_empty_orbital": {"eV": 6.14, "percent_on_the_guest": 38}}, "+1": {"nearest_atoms_Å": {"O": [2.1, 2.11, 2.14, 2.18, 2.19, 2.2], "Zr": [2.59]}, "largest_move_of_a_host_atom_Å": 0.33, "the_cell's_moment_μB": 1, "moment_on_the_guest_μB": 0.78, "highest_filled_orbital": {"eV": 2.74, "percent_on_the_guest": 52}, "lowest_empty_orbital": {"eV": 6.21, "percent_on_the_guest": 33}}, "0": {"nearest_atoms_Å": {"O": [2.11, 2.14, 2.17, 2.21, 2.22, 2.23], "Zr": [2.57]}, "largest_move_of_a_host_atom_Å": 0.37, "the_cell's_moment_μB": 0, "highest_filled_orbital": {"eV": 3.74, "percent_on_the_guest": 55}, "lowest_empty_orbital": {"eV": 6.55, "percent_on_the_guest": 0}}, "-1": {"nearest_atoms_Å": {"O": [2.1, 2.13, 2.15, 2.16, 2.35], "Zr": [2.53, 2.56]}, "largest_move_of_a_host_atom_Å": 0.33, "the_cell's_moment_μB": 1, "moment_on_the_guest_μB": 1.12, "highest_filled_orbital": {"eV": 4.52, "percent_on_the_guest": 28}, "lowest_empty_orbital": {"eV": 6.39, "percent_on_the_guest": 6}}, "-2": {"nearest_atoms_Å": {"O": [2.14, 2.16, 2.18, 2.21, 2.24], "Zr": [2.52, 2.61]}, "largest_move_of_a_host_atom_Å": 0.39, "the_cell's_moment_μB": 0, "highest_filled_orbital": {"eV": 4.42, "percent_on_the_guest": 33}, "lowest_empty_orbital": {"eV": 6.45, "percent_on_the_guest": 4}}}}}, "structure": {"host": {"relaxed_in": "r²SCAN", "relaxed_by": "our DFT code", "cell": {"a": 5.153, "b": 5.225, "c": 5.33, "beta": 99.41}, "sites": [["Zr", "4e", 0.2239, 0.0421, 0.2903], ["O", "4e", 0.0504, 0.7427, 0.5221], ["O", "4e", 0.4311, 0.167, 0.6554]], "starting_structure": "a measured one from the Crystallography Open Database"}, "defect_in_r²SCAN": {"supercell_vectors_Å": [[6.014, -5.225, -5.27], [6.014, 5.225, -5.27], [3.43, 0.0, 10.51]], "the_16_nearest_atoms_from_the_guest_by_charge_Å": {"+6": [["O", 1.43, -1.06, 0.17], ["O", 0.8, 1.36, -0.87], ["O", -0.86, -1.14, -1.23], ["O", 0.44, 0.63, 1.76], ["O", -1.75, 0.94, 0.38], ["O", -1.29, -1.55, 1.15], ["O", -1.49, 1.26, -2.3], ["Zr", 2.39, -0.34, 2.12], ["Zr", -2.85, -0.04, -1.48], ["Zr", -0.57, 2.36, 2.49], ["O", 1.16, -1.88, 2.72], ["Zr", -2.87, -0.41, 2.06], ["O", 1.94, -1.78, -2.41], ["O", 3.34, 1.16, 0.79], ["Zr", -2.31, -2.76, -0.47], ["Zr", 0.29, 2.27, -2.9]], "+5": [["O", -1.18, 1.4, 0.48], ["O", -0.7, -1.11, 1.41], ["O", 1.53, 1.1, -0.55], ["O", -0.27, -1.7, -0.98], ["O", -0.67, 0.58, -1.83], ["O", 0.96, 0.84, 1.78], ["O", 1.94, -1.32, -0.2], ["Zr", 1.24, -0.46, -2.23], ["Zr", 0.64, 2.78, 0.82], ["Zr", -2.67, -0.03, 1.34], ["Zr", 0.64, -2.81, 0.84], ["Zr", 2.92, -0.03, 1.23], ["Zr", -1.98, 2.27, -1.45], ["O", 1.63, -1.65, 2.42], ["O", -3.04, -1.46, -0.16], ["Zr", 0.15, -0.45, 3.43]], "+4, not settled": [["O", -0.22, -0.78, -1.67], ["O", 0.19, 0.79, 1.67], ["O", 0.56, 1.74, -0.88], ["O", -0.57, -1.74, 0.89], ["O", 1.93, -1.04, -0.01], ["O", -1.97, 1.06, 0.02], ["Zr", 2.01, 0.31, -1.7], ["Zr", -2.01, -0.3, 1.7], ["Zr", 1.39, 2.58, 1.11], ["Zr", -1.4, -2.57, -1.11], ["O", 2.91, 1.34, 0.06], ["O", -2.92, -1.33, -0.06], ["Zr", 1.26, -2.84, 1.15], ["Zr", -1.27, 2.84, -1.15], ["O", 1.88, -1.35, 2.57], ["O", -1.89, 1.36, -2.57]], "+3": [["O", -0.79, -1.18, 1.46], ["O", -1.24, 1.56, 0.49], ["O", 1.55, 1.21, -0.6], ["O", -0.32, -1.75, -1.07], ["O", -0.7, 0.63, -1.92], ["O", 0.92, 0.89, 1.76], ["O", 1.91, -1.29, -0.26], ["Zr", 1.14, -0.41, -2.19], ["Zr", -2.58, 0.01, 1.24], ["Zr", 0.56, -2.73, 0.77], ["Zr", 0.56, 2.79, 0.73], ["Zr", 2.85, 0.03, 1.15], ["O", 1.61, -1.6, 2.37], ["Zr", -1.99, 2.27, -1.49], ["Zr", 0.1, -0.44, 3.38], ["O", -3.09, -1.45, -0.23]], "+2, not settled": [["O", 0.03, -0.9, 1.85], ["O", -0.03, 0.89, -1.85], ["O", 0.57, -1.8, -0.91], ["O", -0.57, 1.8, 0.91], ["O", 2.05, 1.14, -0.06], ["O", -2.07, -1.15, 0.07], ["Zr", -1.88, 0.24, 1.75], ["Zr", 1.88, -0.24, -1.75], ["Zr", -1.32, 2.49, -1.11], ["Zr", 1.31, -2.49, 1.11], ["O", -2.87, 1.3, -0.07], ["O", 2.87, -1.3, 0.07], ["Zr", 1.26, 2.84, 1.14], ["Zr", -1.26, -2.85, -1.15], ["O", -1.87, -1.34, -2.55], ["O", 1.87, 1.34, 2.56]], "+1": [["O", 1.35, 1.28, -0.98], ["O", -1.16, -1.24, 1.25], ["O", -1.45, 1.58, 0.11], ["O", -0.65, -1.57, -1.4], ["O", 0.85, 1.21, 1.64], ["O", 1.7, -1.28, -0.62], ["Zr", 0.74, -0.27, -2.45], ["Zr", 0.25, -2.62, 0.38], ["Zr", 2.6, 0.14, 0.79], ["O", 1.35, -1.45, 2.02], ["Zr", -2.76, 0.07, 0.83], ["Zr", 0.28, 2.86, 0.35], ["O", -1.0, 0.9, -2.65], ["Zr", -0.2, -0.36, 3.04], ["O", -1.91, 0.79, 2.69], ["O", -3.39, -1.38, -0.61]], "0": [["O", 1.35, 1.28, -0.99], ["O", -1.16, -1.31, 1.24], ["O", -1.46, 1.61, 0.08], ["O", -0.64, -1.58, -1.42], ["O", 1.71, -1.29, -0.65], ["O", 0.88, 1.26, 1.65], ["Zr", 0.73, -0.26, -2.45], ["Zr", 0.29, -2.61, 0.38], ["Zr", 2.56, 0.09, 0.81], ["Zr", -2.71, 0.05, 0.81], ["Zr", 0.3, 2.85, 0.33], ["Zr", -0.14, -0.39, 2.93], ["O", 1.48, -1.53, 2.06], ["O", -0.99, 0.9, -2.71], ["O", -1.89, 0.77, 2.68], ["Zr", -2.22, 2.29, -1.89]], "-1": [["O", -0.41, -1.22, 1.68], ["O", -0.94, 1.71, 0.83], ["O", -0.2, 0.7, -2.03], ["O", 0.21, -1.91, -1.03], ["O", 2.0, 1.04, -0.34], ["Zr", 1.59, -0.48, -1.94], ["Zr", -2.17, -0.09, 1.38], ["Zr", 1.02, -2.58, 0.84], ["Zr", -1.58, 2.11, -1.22], ["Zr", 0.94, 2.64, 0.92], ["O", 1.55, 1.11, 2.33], ["O", 2.72, -1.56, -0.2], ["O", -2.81, -1.59, -0.06], ["Zr", 3.11, -0.05, 1.29], ["O", 0.15, 3.24, -0.98], ["O", -3.28, 1.04, -0.28]], "-2": [["O", -0.46, -1.26, 1.69], ["O", -0.99, 1.7, 0.89], ["O", -0.23, 0.65, -2.05], ["O", 0.19, -1.95, -1.04], ["O", 1.95, 1.04, -0.36], ["Zr", 1.56, -0.51, -1.94], ["Zr", -2.2, -0.1, 1.4], ["Zr", -1.56, 2.05, -1.17], ["Zr", 0.91, 2.56, 0.96], ["Zr", 1.0, -2.58, 0.85], ["O", 1.58, 1.14, 2.45], ["O", 2.71, -1.59, -0.2], ["O", -2.82, -1.62, -0.04], ["Zr", 3.03, -0.07, 1.3], ["O", 0.12, 3.24, -0.95], ["O", -3.33, 1.0, -0.25]]}}}, "notes": {"on all the methods": ["Charges from +6 to −2 were calculated, in a supercell of 72 atoms whose images lie 9.6 Å apart. There, at one mean-value k-point, away from Γ, VASP relaxed 172 defect structures with PBEsol, and then, with r²SCAN, the best at each charge that the defect held. A relaxation stops, often at its first step in the second functional, once it is predicted to gain under 4 meV more in the first or 8 meV in the second (16 after its first step), and that gain is counted. One that runs out of steps may have up to 50 meV left. The size correction (after Kumagai and Oba) uses a static permittivity of 17 to 23 by axis. Of the structures in PBEsol, 108 began from random places, at charges of +6, +5, +4, +3, +2, +1, 0, −1 and −2, and two of these came to no usable end. Where PBEsol left other forms near the best there, the lowest few were relaxed in r²SCAN too. Last, 14 in PBEsol began from the best structure of a nearby charge. That stage, with its finds carried to nearby charges, lowered the first supercell's own state by 0.11 eV at +4. Since the first supercell's size can decide between close structures, five more of them, at charges of +6, +3 and −2, were relaxed in r²SCAN in a larger one too. No clearly lower state came of that. After all that, one more structure was supplied, since other runs of ours suggested a lower state or a further stable charge. At +6 there was one that we had reached by relaxations, at this charge or others, from a structure that our searches by DFT had found for another guest in this crystal. That one was relaxed in r²SCAN in the first supercell and, if it was sound there, in the larger one, which decides. That lowered r²SCAN's own state by 0.21 eV at +6. Each form that we had reached so was also tried in PBEsol at any nearby charge where it seemed promising, and only the best were supplied.", "But for what was supplied, only its likeliest places and some random ones were calculated, so a lower one may have been missed.", "A guest that takes a host atom's site, and leaves that atom between the others, can count as this defect too, but the search often misses such forms. The values aren't compared with those of the two as separate defects, which may cost less.", "At a charge of +6 it has in effect taken one Zr's site in the first supercell, so the atom without a site is the host's.", "Only the nearest neighbours are listed, so longer bonds may be left out.", "Every value leaves out spin–orbit coupling, which in r²SCAN hardly changes the host's gap.", "The host was relaxed with its symmetry kept. On a coarser k-mesh that both codes took, VASP's gap with the supercell's PAW files differs from our DFT code's in HSE06 by +0.003 eV (+0.1%), and in DD-RSH-CAM by +0.014 eV (+0.2%).", "DD-RSH-CAM's share of exact exchange comes from the electronic permittivity in r²SCAN, and wasn't made self-consistent. Fitted to the screening in the random-phase approximation on r²SCAN's bands, its inverse range is 1.47 Å⁻¹.", "The search can still miss a lower structure. In 91 settled defects of a random sample, twelve further random starting structures at each charge that they held lowered the least energy at some Fermi level by over 0.1 eV in 11, in r²SCAN's first supercell. The median of those falls was 0.4 eV (17% of the gap), and the largest 1.9 eV. Counting unstable charges too, 27 of 424 states fell by over 0.1 eV. This record's values include no such further random structures.", "At a charge of +4, the stage with random starts replaced the search's earlier state, for a gain of under 0.5 eV. That earlier state didn't go on to any larger supercell or hybrid, where it could be the lower. ", "To scale any error here, 0.1 eV is 1.9% of this crystal's gap in HSE06. The tests and other runs of ours that the methods' notes cite mostly used earlier builds of the programs."], "on r²SCAN": ["Aligned by the mean electrostatic potential, HSE06's valence-band top lies 0.70 eV below r²SCAN's, and its conduction-band bottom 0.36 eV above r²SCAN's, whose gap is 4.15 eV with the supercell's settings. Unless it is said below, a deep level stays put while those edges move, so its depth changes by that edge's shift.", "With r²SCAN, VASP also relaxed the states that are stable or nearly so in a larger supercell, of 144 atoms whose images lie 12.5 Å apart, and corrected them likewise. That changed their energies by +0.24 eV at +6, −0.08 eV at +5, +0.07 eV at +4, −0.05 eV at +3, −0.03 eV at +2, 0.00 eV at +1, +0.01 eV at 0, +0.02 eV at −1 and +0.05 eV at −2. The results include those changes, while the structures and the relaxation that follows a capture are the first cell's. Any other charge takes the change of the nearest one that was repeated. Counting from the valence-band top, the first cell alone gave (+6/+5) at 1.25 eV; (+5/+4) at 1.49 eV; (+4/+3) at 2.14 eV; (+3/+2) at 2.74 eV; (+2/+1) at 3.34 eV; (+1/0) at 4.09 eV; (0/−1) at 4.69 eV; (−1/−2) at 4.89 eV. A still larger cell might move (+6/+5), (+5/+4) and (+4/+3) by up to as much again, either way.", "At a charge of +4, it has 6 O at 1.85 to 2.24 Å. At a charge of +3, with one unpaired electron and 77% of the atoms' spin on one Mo, it has 7 O at 2.04 to 2.32 Å. At a charge of +5, with one unpaired electron and 72% of the atoms' spin on one Mo, it has 6 O at 1.89 to 2.19 Å. At a charge of +2, with two unpaired electrons and 83% of the atoms' spin on one Mo, it has 6 O at 2.06 to 2.37 Å. At a charge of +6, it has 5 O at 1.79 to 2.03 Å, and one Zr atom has moved 3.0 Å away from it.", "At a charge of +2 the defect can capture a hole from the valence-band top, which frees 2.76 eV. The atoms then move, by 9.6 amu^½ Å in mass-weighted distance, and give 0.90 eV to phonons, so the emission peaks at 1.86 eV. Of that relaxation, 0.38 eV is the correction for the cell's size, mostly for the ions' polarisation beyond it. The motion and its forces are only those within the cell. By the forces that set off that motion, the phonons' mean energy is 70 meV. That makes the band 0.59 eV wide at half its height in the cold, and 0.63 eV at 300 K. The two states' parabolas cross 0.95 eV up, which is the classical barrier to capture without light. Any error in HSE06's gap passes into these energies. Stiff modes rule the phonons' mean energy, and far softer ones the atoms' motion, so that Huang–Rhys factor can't be trusted. This isn't the light of a transition within Mo's own d or f shells, which wasn't calculated. The hole is taken from its band's edge, though by this method it first traps itself in this crystal, by 0.38 eV, which would lower the zero-phonon line by as much. In our tests of an earlier version of this method in GaN, emission peaks were 0.15 to 0.9 eV too low, or 4 to 26% of its gap.", "Where Mo has a partly filled d or f shell, its levels are less sure, since r²SCAN misplaces such a shell. The spin isn't settled, since in the first supercell, with two unpaired electrons the charge of +4 lies only about 0.13 eV higher than with none; and with no unpaired electrons the charge of +2 lies only about 0.09 eV higher than with two. That near the conduction-band bottom, and at so high a charge, (−1/−2) may not lie in the gap at all, given the error of the correction for the cell's size. At a charge of +6 the correction for the cell's size is 4.2 eV. It takes the charge as a point, and hasn't been tested here at so high a charge, so what rests on that state is less sure than usual.", "With the Fermi level less than 1.73 eV above the valence-band top its energy is below zero, so it would form until it had pushed the Fermi level back.", "The size correction reaches 4.2 eV in the first supercell, so the energy at a charge of +6, +5, +4 and +3 is less sure. The level (−1/−2) lies inside r²SCAN's own conduction band, and would leave the gap if it moved with that edge to HSE06's. The charge −1 is stable by only 0.12 eV, which is within this method's error, so it may not be stable at all. Its structure at a charge of +1, 0, −1 and −2 isn't described here, and may differ by bonds that are broken or made. HSE06 often makes so wide a gap too narrow, by a few tenths of an eV or, in the widest, by over 2 eV, so levels may lie further from one edge or both than is given, and one just inside the true gap may be missed. The edges' error also passes into the formation energies of charged states, and of those with a shallow or localised carrier.", "The chemical potentials rest on energies at 0 K in r²SCAN, by our DFT code, of the elements, the host and any competing phases, each relaxed within its symmetry and searched for lower magnetic states in small cells. Those phases were picked from lists of known and predicted crystals by earlier calculations and learned potentials' estimates, so one may have been missed. Unmeasured cells that seem to be only the host with a little of the guest weren't counted."], "on HSE06": ["Our DFT code then relaxed the perfect cell and twelve of the defect's structures in HSE06, on the same lattice. The perfect cell's atoms moved by up to 0.01 Å, which gained 0.04 eV, and the defect's structures were given the same moves beforehand. The valence-band top and the gap of 5.29 eV are HSE06's by our DFT code for the crystal's own cell, whose atoms were relaxed likewise, but on a k-mesh and with its symmetry kept. That widened the gap by 0.08 eV.", "At each structure's end our DFT code searched for a lower electronic state, with the net spin free. The atoms were held in that search, so it can miss a state that is lower only once they have moved. For the states that count it found none more than 0.03 eV lower.", "Last, this hybrid relaxed the defect straight from each supplied structure. At +6 that gave the state that counts, whose gain on relaxing is from there.", "With r²SCAN, VASP also relaxed the states that are stable or nearly so in a larger supercell, of 144 atoms whose images lie 12.5 Å apart, and corrected them likewise. That changed their energies by +0.24 eV at +6, −0.08 eV at +5, +0.07 eV at +4, −0.05 eV at +3, −0.03 eV at +2, 0.00 eV at +1, +0.01 eV at 0, +0.02 eV at −1 and +0.05 eV at −2. HSE06 wasn't run in that cell, and its energies at those charges are given the same changes. A still larger cell might move a level by up to as much again, either way. Any other charge takes the change of the nearest one that was repeated.", "As the Fermi level rises through the gap, the defect's charge goes from +6 to +5, then +4, then +3, then +2, then +1, then 0, then −1, then −2. (+6/+5) lies 0.82 eV above the valence-band top and 4.47 eV below the conduction-band bottom. (+5/+4) lies 1.71 eV above the valence-band top and 3.57 eV below the conduction-band bottom. (+4/+3) lies 1.87 eV above the valence-band top and 3.41 eV below the conduction-band bottom. (+3/+2) lies 2.83 eV above the valence-band top and 2.46 eV below the conduction-band bottom. (+2/+1) lies 3.42 eV above the valence-band top and 1.87 eV below the conduction-band bottom. (+1/0) lies 4.24 eV above the valence-band top and 1.05 eV below the conduction-band bottom. (0/−1) lies 5.01 eV above the valence-band top and 0.28 eV below the conduction-band bottom. (−1/−2) lies 5.08 eV above the valence-band top and 0.21 eV below the conduction-band bottom.", "Counting from the valence-band top, the study from r²SCAN's energies, in HSE06's gap of 5.21 eV on r²SCAN's structure, has (+6/+5) at 0.93 eV; (+5/+4) at 1.65 eV; (+4/+3) at 2.01 eV; (+3/+2) at 2.76 eV; (+2/+1) at 3.37 eV; (+1/0) at 4.10 eV; (0/−1) at 4.70 eV; (−1/−2) at 4.93 eV.", "At a charge of +4, with two unpaired electrons and 65% of the atoms' spin on one Mo, it has 7 O at 1.96 to 2.27 Å. At a charge of +5, with one unpaired electron and 64% of the atoms' spin on one Mo, it has 6 O at 1.87 to 2.17 Å. At a charge of +3, with one unpaired electron and 68% of the atoms' spin on one Mo, it has 7 O at 2.03 to 2.29 Å. At a charge of +6, it has 5 O at 1.77 to 2.01 Å, and one Zr atom has moved 3.0 Å away from it. At a charge of +2, it has 7 O at 2.05 to 2.25 Å.", "The defect's own relaxation in HSE06 gained 0.06 eV at +6, 0.05 eV at +5, 0.04 eV at +4, 0.03 eV at +3, 0.02 eV at +2, 0.02 eV at +1, 0.02 eV at 0, 0.02 eV at −1 and 0.02 eV at −2.", "At a charge of +2 the defect can capture a hole from the valence-band top, which frees 2.83 eV. The atoms then move, by 9.1 amu^½ Å in mass-weighted distance, and give 1.42 eV to phonons, so the emission peaks at 1.41 eV. Of that relaxation, 0.42 eV is the correction for the cell's size, mostly for the ions' polarisation beyond it. The motion and its forces are only those within the cell. Any error in HSE06's gap passes into these energies. So this capture's relaxation probably includes a step from one well to another, which one pair of parabolas doesn't describe, and no phonon energy, Huang–Rhys factor, barrier or width is given. This isn't the light of a transition within Mo's own d or f shells, which wasn't calculated. This hybrid's light, as it's calculated here, wasn't checked against measurement.", "Where Mo has a partly filled d or f shell, its levels are less sure, since its starting structures and spins come mostly from semilocal functionals, and a hybrid too can misplace such a shell. That near the conduction-band bottom, and at so high a charge, (−1/−2) may not lie in the gap at all, given the error of the correction for the cell's size. At a charge of +6 the correction for the cell's size is 2.5 eV. It takes the charge as a point, and hasn't been tested here at so high a charge, so what rests on that state is less sure than usual.", "The charges +4 and −1 are stable by 0.08 eV at most, which is within this method's error, so they may not all be stable. HSE06 often makes so wide a gap too narrow, by a few tenths of an eV or, in the widest, by over 2 eV, so levels may lie further from one edge or both than is given, and one just inside the true gap may be missed."], "on DD-RSH-CAM": ["Our DFT code then relaxed the perfect cell and twelve of the defect's structures in DD-RSH-CAM, on the same lattice. The perfect cell's atoms moved by up to 0.06 Å, which gained 0.17 eV, and the defect's structures were given the same moves beforehand. The valence-band top and the gap of 6.33 eV are DD-RSH-CAM's by our DFT code for the crystal's own cell, whose atoms were relaxed likewise, but on a k-mesh and with its symmetry kept. That widened the gap by 0.17 eV. DD-RSH-CAM's share of exact exchange falls from 100% at short range to 21% at long range, which is the inverse of the crystal's electronic permittivity, and is half way between at 0.3 Å. Where a band edge is made of d levels whose shell isn't full, DD-RSH-CAM's gap can be far too wide: by 1 to 3 eV in the monoxides from MnO to NiO (Liu et al., 2020, J. Phys.: Condens. Matter 32, 015502). In our tests it is 0.7 eV too wide in TiO₂, whose shell is empty, and in LiCoO₂, whose cobalt has no moment, it is 6.5 eV where HSE06 gives 4.2.", "At each structure's end our DFT code searched for a lower electronic state, with the net spin free. The atoms were held in that search, so it can miss a state that is lower only once they have moved. For the states that count it found none more than 0.03 eV lower.", "Last, this hybrid relaxed the defect straight from each supplied structure. At +6 that gave the state that counts, whose gain on relaxing is from there.", "With r²SCAN, VASP also relaxed the states that are stable or nearly so in a larger supercell, of 144 atoms whose images lie 12.5 Å apart, and corrected them likewise. That changed their energies by +0.24 eV at +6, −0.08 eV at +5, +0.07 eV at +4, −0.05 eV at +3, −0.03 eV at +2, 0.00 eV at +1, +0.01 eV at 0, +0.02 eV at −1 and +0.05 eV at −2. DD-RSH-CAM wasn't run in that cell, and its energies at those charges are given the same changes. A still larger cell might move a level by up to as much again, either way. Any other charge takes the change of the nearest one that was repeated.", "As the Fermi level rises through the gap, the defect's charge goes from +6 to +5, then +4, then +3, then +2, then +1, then 0, then −1, then −2. (+6/+5) lies 1.34 eV above the valence-band top and 4.99 eV below the conduction-band bottom. (+5/+4) lies 2.18 eV above the valence-band top and 4.15 eV below the conduction-band bottom. (+4/+3) lies 2.58 eV above the valence-band top and 3.75 eV below the conduction-band bottom. (+3/+2) lies 3.49 eV above the valence-band top and 2.83 eV below the conduction-band bottom. (+2/+1) lies 4.07 eV above the valence-band top and 2.26 eV below the conduction-band bottom. (+1/0) lies 5.01 eV above the valence-band top and 1.31 eV below the conduction-band bottom. (0/−1) lies 5.80 eV above the valence-band top and 0.53 eV below the conduction-band bottom. (−1/−2) lies 5.89 eV above the valence-band top and 0.44 eV below the conduction-band bottom.", "Counting from the valence-band top, the study from r²SCAN's energies, in HSE06's gap of 5.2 eV, has (+6/+5) at 0.93 eV; (+5/+4) at 1.65 eV; (+4/+3) at 2.01 eV; (+3/+2) at 2.76 eV; (+2/+1) at 3.37 eV; (+1/0) at 4.10 eV; (0/−1) at 4.70 eV; (−1/−2) at 4.93 eV. That puts (+6/+5) 4.28 eV, (+5/+4) 3.56 eV, (+4/+3) 3.19 eV, (+3/+2) 2.45 eV, (+2/+1) 1.83 eV, (+1/0) 1.10 eV, (0/−1) 0.51 eV and (−1/−2) 0.28 eV below HSE06's conduction-band bottom.", "At a charge of +4, with two unpaired electrons and 69% of the atoms' spin on one Mo, it has 7 O at 1.97 to 2.23 Å. At a charge of +5, with one unpaired electron and 67% of the atoms' spin on one Mo, it has 6 O at 1.86 to 2.14 Å. At a charge of +3, with one unpaired electron and 70% of the atoms' spin on one Mo, it has 7 O at 2.03 to 2.26 Å and 1 Zr at 2.48 Å. At a charge of +6, it has 5 O at 1.77 to 2.00 Å, and one Zr atom has moved 3.0 Å away from it. At a charge of +2, it has 7 O at 2.06 to 2.24 Å.", "The defect's own relaxation in DD-RSH-CAM gained 0.25 eV at +6, 0.18 eV at +5, 0.14 eV at +4, 0.11 eV at +3, 0.11 eV at +2, 0.09 eV at +1, 0.11 eV at 0, 0.10 eV at −1 and 0.10 eV at −2.", "At a charge of +2 the defect can capture a hole from the valence-band top, which frees 3.49 eV. The atoms then move, by 9.1 amu^½ Å in mass-weighted distance, and give 1.47 eV to phonons, so the emission peaks at 2.03 eV. Of that relaxation, 0.42 eV is the correction for the cell's size, mostly for the ions' polarisation beyond it. The motion and its forces are only those within the cell. Any error in DD-RSH-CAM's gap passes into these energies. So this capture's relaxation probably includes a step from one well to another, which one pair of parabolas doesn't describe, and no phonon energy, Huang–Rhys factor, barrier or width is given. This isn't the light of a transition within Mo's own d or f shells, which wasn't calculated. This hybrid's light, as it's calculated here, wasn't checked against measurement.", "Where Mo has a partly filled d or f shell, its levels are less sure, since its starting structures and spins come mostly from semilocal functionals, and a hybrid too can misplace such a shell. At a charge of +6 the correction for the cell's size is 2.5 eV. It takes the charge as a point, and hasn't been tested here at so high a charge, so what rests on that state is less sure than usual.", "The charge −1 is stable by only 0.04 eV, which is within this method's error, so it may not be stable at all."]}, "run_times": ["HSE06 single point, with a search for lower states, in our DFT code, 2 runs (72 to 73 atoms): 295 to 1,953 s each on 8 vCPUs (AMD EPYC, Intel Xeon).", "HSE06 relaxation, with a search for lower states, in our DFT code, 12 runs (72 to 73 atoms): 188 to 1,679 s each on 8 vCPUs (AMD EPYC, Intel Xeon).", "HSE06 band edges of the host in our DFT code (12 atoms): 12 s on 16 vCPUs (AMD EPYC).", "HSE06 relaxation of the host's own cell in our DFT code (12 atoms): 41 s on 8 vCPUs (AMD EPYC).", "HSE06 band edges of the host in our DFT code (12 atoms): 31 s on 8 vCPUs (Intel Xeon).", "DD-RSH-CAM single point, with a search for lower states, in our DFT code, 2 runs (72 to 73 atoms): 439 to 2,244 s each on 8 vCPUs (AMD EPYC, Intel Xeon).", "DD-RSH-CAM relaxation, with a search for lower states, in our DFT code, 12 runs (72 to 73 atoms): 479 to 7,601 s each on 8 vCPUs (AMD EPYC, Intel Xeon).", "DD-RSH-CAM band edges of the host in our DFT code (12 atoms): 20 s on 16 vCPUs (AMD EPYC).", "DD-RSH-CAM relaxation of the host's own cell in our DFT code (12 atoms): 230 s on 8 vCPUs (Intel Xeon).", "DD-RSH-CAM band edges of the host in our DFT code (12 atoms): 51 s on 8 vCPUs (AMD EPYC).", "HSE06 relaxation, with a search for lower states, in our DFT code (73 atoms): 18 s on one H100.", "DD-RSH-CAM relaxation, with a search for lower states, in our DFT code (73 atoms): 37 s on one H100.", "HSE06 single point of a reference in our DFT code (1 atoms): 21 s on 8 vCPUs (AMD EPYC).", "r²SCAN single point, with a search for lower states, in our DFT code, 10 runs (72 to 73 atoms): 36 to 329 s each on 8 vCPUs (AMD EPYC, AMD EPYC 9755, Intel Xeon).", "r²SCAN single point of a reference in our DFT code (1 atoms): 4 s on 8 vCPUs (AMD EPYC).", "G₀W₀ of the host in our DFT code (12 atoms): 22 s on 16 vCPUs (AMD EPYC).", "G₀W₀ of a doped supercell in our DFT code, 4 runs (73 atoms): 67 to 144 s each on 16 vCPUs (Intel Xeon, Intel Xeon Platinum 8375C)."]}